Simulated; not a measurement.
{"formula": "Ba2Si5N8", "space_group": "Pmn2_1", "property": "point defect", "of": {"defect": "P on Si's site", "site": ["Si", "2a", 0, 0.9475, 0.6903]}, "method": {"name": "DD-RSH-CAM supercell at one k-point, with the atoms held where r²SCAN left them after a search in PBEsol, and corrected for its size", "program": "VASP 6.6.1, with our DFT code for the band gap and the permittivities, and pydefect 0.10.1 for the correction", "known_error": "Seventeen donors' levels were 0.19 eV from measured ones on average, but the six deeper than 0.1 eV were 0.4 off and the worst 1.7."}, "notes": ["Only the nearest neighbours are listed, so longer bonds may be left out.", "The remaining notes are on the crystal's structure and ground state.", "The gap in r²SCAN is typically 20 to 30% too narrow, by our tests."], "caution": "Some of these results are doubtful; see the notes after them.", "values": {"host_band_gap_eV": 4.91, "stable_charges": [1, -1], "further_charges_may_be_stable": true, "transition_levels": [{"charges": "+1/-1", "above_valence_band_eV": 4.71, "below_conduction_band_eV": 0.21}]}, "structure": {"cell": {"a": 5.784, "b": 6.968, "c": 9.387}, "sites": [["Ba", "2a", 0, 0.1201, 0], ["Ba", "2a", 0, 0.1442, 0.3676], ["Si", "2a", 0, 0.5804, 0.9072], ["Si", "2a", 0, 0.6001, 0.4712], ["Si", "2a", 0, 0.9475, 0.6903], ["Si", "4b", 0.2493, 0.6639, 0.1887], ["N", "2a", 0, 0.4235, 0.6031], ["N", "2a", 0, 0.5818, 0.0973], ["N", "2a", 0, 0.8014, 0.8386], ["N", "2a", 0, 0.8242, 0.5327], ["N", "4b", 0.2383, 0.0947, 0.6982], ["N", "4b", 0.2469, 0.554, 0.3611]], "relaxed_in": "r²SCAN", "starting_structure": "a calculated one from the Materials Project"}, "ground_state": {"method": "r²SCAN", "program": "our DFT code", "energy_above_hull_meV_per_atom": 0, "magnetic_order": "none"}, "notes_on_the_results": {"notes": ["Charges from +1 to −1 were calculated, in a supercell of 120 atoms whose images lie 11.7 Å apart. There, at one mean-value k-point, away from Γ, VASP relaxed 14 defect structures with PBEsol, and then, with r²SCAN, the best at each charge that the defect held. A relaxation stops, often at its first step in the second functional, once it is predicted to gain under 4 meV more in the first or 8 meV in the second, and that gain is counted. One that runs out of steps may have up to 50 meV left. The size correction (after Kumagai and Oba) uses a static permittivity of 10.2 to 12.2 by axis. Of three sites it is on the one that is lowest at a charge of +1, by 1.00 and 1.04 eV in PBEsol. Its other charges were started only there, and on another site its levels may differ. Of the four sites that Si has, only three were calculated.", "VASP then ran DD-RSH-CAM on three of the defect's structures and on the perfect cell, with the atoms held. Those are the states that were stable in r²SCAN or might become so, and the hybrid hasn't tested any other charge. The valence-band top is the perfect cell's highest level, moved by r²SCAN's step from its k-point to the true top, and the gap of 4.9 eV is DD-RSH-CAM's by our DFT code. DD-RSH-CAM's share of exact exchange falls from 100% at short range to 22% at long range, which is the inverse of the crystal's electronic permittivity, and is half way between at 0.3 Å.", "As the Fermi level rises through the gap, the defect's charge goes from +1 to −1. (+1/−1) lies 4.71 eV above the valence-band top and 0.21 eV below the conduction-band bottom. It takes more than one electron at once, but there the charge 0 lies 0.02 eV higher by a hydrogen-like estimate, so near that a negative U isn't shown.", "Counting from the valence-band top, the study from r²SCAN's energies, in HSE06's gap of 4.1 eV, has (+1/0) shallow, about 0.19 eV from the conduction-band bottom by a hydrogen-like model.", "At a charge of +1, it has 4 N at 1.64 Å, where Si had 4 N at 1.72 Å. At a charge of −1, it has 3 N at 1.67 Å, where Si had 4 N at 1.72 Å (of which 1 N is now 2.91 Å away), and lies 1.0 Å off the site.", "In DD-RSH-CAM some of the charge is in a band at a charge of 0, so that state is left out.", "These further numbers aren't settled. A state at a charge of 0 isn't counted, since some of the charge is in a band. If it is counted, then by DD-RSH-CAM's own states, at +1, 0 and −1, (+1/0) lies 0.50 eV below the conduction-band bottom. The energy of so spread an electron depends on the cell. At its one k-point, the perfect crystal's lowest empty level lies 0.00 eV above the conduction-band bottom, and the electron gains up to 0.34 eV by exchange with itself.", "A charge of 0 came out stable in r²SCAN, and here its energy is only an estimate, so the level that skips it may be false."]}, "run_times": {"this_property": ["Our DFT code, r²SCAN DFPT permittivity and Born charges with their ground state (30 atoms, 24 k-points, further k-points of its own for the field's response): 30 s on 16 vCPUs (AMD EPYC).", "Our DFT code, RPA@r²SCAN dielectric matrix at one q-point with its ground state (30 atoms, 2 k-points, 1,578 empty bands, 150 eV screening cutoff): 57 s on 16 vCPUs (AMD EPYC).", "Our DFT code, DD-RSH-CAM single point (30 atoms, 18 k-points): 99 s on 16 vCPUs (AMD EPYC).", "Our DFT code, DD-RSH-CAM's screened stand-in single point with band energies (30 atoms, 18 k-points, bands at 2 k-points): 1.9 min on 16 vCPUs (AMD EPYC).", "Our DFT code, r²SCAN single point (30 atoms, 24 k-points): 14 s on 4 vCPUs (AMD EPYC).", "Our DFT code, HSE06 single point with band energies (30 atoms, 18 k-points, bands at 2 k-points): 1.9 min on 16 vCPUs (AMD EPYC).", "Our DFT code, r²SCAN single point with band energies (30 atoms, 75 k-points, bands at 4 k-points): 9 s on 16 vCPUs (AMD EPYC).", "Our DFT code, r²SCAN DFPT Γ-point phonons, permittivity and Born charges with their ground state (30 atoms, 24 k-points, further k-points of its own for the field's response): 82 s on 16 vCPUs (AMD EPYC).", "pydefect, finite-size charge corrections, 18 runs: 2 to 4 s each on 4 vCPUs, summing to 52 s.", "Its runs, timed or not, include those on the perfect crystal, and the semilocal search for the defect's structures."]}}